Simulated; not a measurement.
{"formula": "Tl2MnGeCl6", "space_group": "R-3", "property": "relaxed structure and formation energy", "method": {"name": "r²SCAN+U+rVV10 (U = 1.7 eV on Mn)", "program": "our DFT code", "known_error": "On oxides and halides with a U in our tests, it missed measured formation enthalpies by 0.03 eV per atom and volumes by 2% on average. Its competing phases and elements may have used any of our builds. Put on one zero, their energies agreed within 0.13 meV per atom in nine of ten, but about one magnetic run in fifty ended in another state."}, "notes": ["A learned potential took the relaxation's first steps, and DFT finished it. No distortion of lower symmetry was looked for, except any that an order of spins or orbitals brings, so the crystal may be unstable against one.", "The values with spin–orbit coupling rest on a further run, with no atom moved and the spins started along c. All the others leave it out. In our tests on six compounds, our DFT code and VASP differed by 0.01 eV per atom on average in the coupling's effect on the formation energy.", "The hull is built from a list of measured and predicted phases of these elements, in the same method. Most of those were relaxed by a learned potential and then loosely by DFT, which in a few left the potential's cell as it was.", "The energies of the metals with a U, and of O₂, F₂ and Cl₂, each have a shift that is fitted to measured formation enthalpies.", "Through its 9 Cl, Tl shares faces with 1 Mn and 1 Ge, edges with 6 Tl, 3 Mn and 3 Ge, and corners with 6 Tl. Through its 6 Cl, Mn shares faces with 2 Tl, edges with 6 Tl, and corners with 6 Ge. Through its 6 Cl, Ge shares faces with 2 Tl, edges with 6 Tl, and corners with 6 Mn.", "The formation energy is relative to hcp Tl, Mn's fitted energy, diamond Ge and Cl₂'s fitted energy.", "Our list of phases has no other structure of this formula, so none was compared.", "Its gap is called direct or indirect in the zone of the magnetic cell, which is twice as large as the crystal's primitive cell and folds its bands.", "In our tests on five chlorides and bromides, the gap in r²SCAN with a U was up to 1.5 eV too narrow.", "r²SCAN+U+rVV10 can choose the wrong magnetic order, or give one to a crystal that really has none."], "values": {"formation_energy_eV_per_atom": -1.216, "energy_above_hull_meV_per_atom": 41, "band_gap_eV": 3.0, "gap_is_direct": false, "least_direct_gap_eV": 3.1, "density_g_per_cm3": 4.78, "volume_Å3_per_atom": 26.02, "magnetic_order": "antiferromagnetic", "kind_of_order_is_decided_in_this_method": true, "net_moment_μB_per_formula_unit": 0.0, "formation_energy_with_spin_orbit_eV_per_atom": -1.177, "band_gap_with_spin_orbit_eV": 2.94, "dimensions_of_bonding": 3, "is_polar": false, "nearest_neighbours_Å": {"Mn–Cl": 2.51, "Ge–Cl": 2.62, "Tl–Cl": 3.2}, "neighbours": {"Tl": "9 Cl (3 at 3.20, 3 at 3.54 and 3 at 3.61 Å) [3 more Cl at 4.03 Å]", "Mn": "6 Cl at 2.51 Å [MnCl₆ octahedron]", "Ge": "6 Cl at 2.62 Å [GeCl₆ octahedron]", "Cl": "1 Mn at 2.51 Å, 1 Ge at 2.62 Å (Mn–Cl–Ge 162°) and 3 Tl (1 at 3.20, 1 at 3.54 and 1 at 3.61 Å)"}, "lowest_mixture_of_other_formulas": [{"formula": "TlGeCl3", "space_group": "P2_1/m", "share_of_atoms": 0.5, "formation_energy_eV_per_atom": -1.033, "structure_is_from": "Alexandria"}, {"formula": "TlMnCl3", "space_group": "Pnma", "share_of_atoms": 0.5, "formation_energy_eV_per_atom": -1.48, "structure_is_from": "the Materials Project"}], "energy_above_that_mixture_meV_per_atom": 41}, "structure": {"cell": {"a": 7.232, "c": 17.236}, "sites": [["Tl", "6c", 0, 0, 0.2486], ["Mn", "3a", 0, 0, 0], ["Ge", "3b", 0, 0, 0.5], ["Cl", "18f", 0.0092, 0.4477, 0.749]], "relaxed_in": "r²SCAN+U+rVV10 (U = 1.7 eV on Mn)", "before_relaxation": {"source": "a calculated one from the Alexandria database", "space_group": "R-3", "cell": {"a": 7.316, "c": 17.601}, "sites": [["Tl", "6c", 0, 0, 0.2475], ["Mn", "3a", 0, 0, 0], ["Ge", "3b", 0, 0, 0.5], ["Cl", "18f", 0.0111, 0.451, 0.7484]]}}, "notes_on_the_results": {"notes": ["Occupations of the d shells' natural orbitals, out of 1 for each spin, with U = 1.7 eV on Mn: Mn, majority 1.00 × 3, 0.99 × 2 and minority 0.10 × 2, 0.03 × 3."]}, "run_times": {"relaxation_and_ground_state": ["The learned potential PET-OMat, first guess at the structure, which DFT may not use (10 atoms): 6 s on 4 vCPUs (AMD EPYC).", "Our DFT code, r²SCAN+U+rVV10 single point, 3 runs (10 atoms, spin-polarised): from 8 s (50 k-points) to 9 s (4×4×4 k-mesh, light settings) on 4 vCPUs (Intel Xeon), summing to 26 s.", "Our DFT code, r²SCAN+U+rVV10 single point, 3 runs (20 atoms, spin-polarised, light settings): from 6 s to 8 s (both of those: 32 k-points) on 16 vCPUs (Intel Xeon), summing to 21 s.", "Our DFT code, r²SCAN+U+rVV10 relaxation, 4 runs (spin-polarised): from 9 s (10 atoms, 162 k-points, 2 steps) to 63 s (20 atoms, 108 k-points, 3 steps) on 16 vCPUs, summing to 1.7 min.", "Our DFT code, r²SCAN+U+rVV10 single point with band energies, 4 runs (20 atoms, spin-polarised): from 11 s (18 k-points, bands at 9 k-points) to 55 s (108 k-points, bands at 89 k-points) on 16 vCPUs, summing to 2.0 min.", "Our DFT code, r²SCAN+U+rVV10+SOC single point with band energies (20 atoms, 18 k-points, bands at 9 k-points): 31 s on 16 vCPUs (Intel Xeon).", "Together these used 76 vCPU-minutes."]}}